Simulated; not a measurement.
{"formula": "Tm3Co2Ge4", "space_group": "C2/m", "property": "magnetic ground state among collinear orders", "method": {"name": "r²SCAN", "program": "our DFT code", "known_error": "On metals of V to Ni other than oxides and halides in our tests, it told rightly whether a magnet has a net moment or is an antiferromagnet in 82 of 96, made strong magnets' net moments 14% too large on average, and gave moments to 13 of 22 that have no magnetic order. Its competing phases and elements may have used one too. Put on one zero, their energies agreed within 0.13 meV per atom in nine of ten, but about one magnetic run in fifty ended in another state."}, "notes": ["The moments are spins alone, and a site's is that within a sphere whose radius is about 0.4 of its atom's shortest bond.", "Tm is calculated as trivalent, with its 4f electrons held in the core, so their moment and levels are left out. Its PAW file is pslibrary's, regenerated with an added f projector that was set by agreement with VASP.", "r²SCAN puts the magnetic metals Cr, Fe and Co too low in energy beside many of their compounds, so one that has been made can seem unstable, most of all where that element is among its competing phases.", "r²SCAN can give a metal moments that are too large, or that the real one lacks, and can choose the wrong order."], "caution": "Some of these results are doubtful; see the notes after them.", "values": {"magnetic_order_without_4f_moments": "antiferromagnetic", "kind_of_order_is_decided_in_this_method": true, "net_moment_without_4f_moments_μB_per_formula_unit": 0.0, "site_moments_without_4f_moments_μB": {"Co": [1.1, -1.1]}, "list_of_orders": [{"order": "spins opposed in none of the Co–Co pairs at 3.02 Å, all at 4.92 Å and none at 5.82 Å", "energy_meV_per_magnetic_atom": -9.0}, {"order": "the ground state's order (spins opposed in half of the Co–Co pairs at 3.02 Å, all at 4.92 Å and all at 5.82 Å)", "energy_meV_per_magnetic_atom": -4.0}, {"order": "parallel spins", "energy_meV_per_magnetic_atom": 0}, {"order": "spins opposed in half of the Co–Co pairs at 3.02 Å, none at 4.92 Å and all at 5.82 Å", "energy_meV_per_magnetic_atom": 3.8}, {"order": "spins opposed in all of the Co–Co pairs at 3.02 Å, none at 4.92 Å and none at 5.82 Å", "energy_meV_per_magnetic_atom": 25}]}, "structure": {"cell": {"a": 10.43, "b": 4.122, "c": 7.924, "beta": 108.05}, "sites": [["Tm", "2a", 0, 0, 0], ["Tm", "4i", 0.3734, 0, 0.3089], ["Co", "4i", 0.312, 0, 0.6327], ["Ge", "4i", 0.0937, 0, 0.3999], ["Ge", "4i", 0.2913, 0, 0.9216]], "relaxed_in": "r²SCAN", "starting_structure": "a calculated one from the Open Quantum Materials Database"}, "ground_state": {"method": "r²SCAN", "program": "our DFT code", "energy_above_hull_meV_per_atom": 1}, "notes_on_the_results": {"notes": ["By their coarse meshes of k-points, the list's energies can be several meV off.", "Spins are opposed in half of the Co–Co pairs at 2.94 Å and in all at 4.12 Å. The spins form (110) layers 1.4 to 2.4 Å apart, two up and two down.", "This is the lowest state found from 13 collinear starts. The list's distances and energies, per Co, are from rougher runs with fewer k-points, on the structure relaxed from parallel spins. With the two compared states relaxed and with the full k-points, this state lies 11.6 meV per Co below parallel spins. The order that is lowest in the list ends 1.6 meV per Co above this one. The list leaves out further states, from +5.7 up."]}}